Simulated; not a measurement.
{"material": "amorphous Hf₈₇Al₁₃ oxide", "family": "amorphous high-κ oxides", "design": {"base": "Hf", "second": "Al", "second_percent": 13, "third": null, "third_percent": 0, "fourth": null, "fourth_percent": 0, "nitrogen": 0}, "nominal_atomic_percent": {"Al": 4.43, "Hf": 29.64, "O": 65.93}, "method": "One cell of this glass, which learned potentials quenched from the melt and DFT then relaxed. One cell's values scatter about the glass's. Springs kept the hot anions from pairing. So fast a quench leaves more disorder than a real glass has, and the composition may really crystallise or unmix. VASP then calculated the cells in r²SCAN+rVV10 at one k-point, without spin. A cell counts as relaxed if no force is over 0.15 eV/Å. A learned potential proposes how the ions follow a strain or a field, and directions in which it slides are pinned. That can leave one cell's modulus a fifth too high. The moduli are Voigt's averages, an upper bound. Neighbours are counted within 1.32 times the cation's usual distance to its three nearest anions, and their means are over the cations. The mean bond length averages each kind of bond's median. The formation energy is from the elements' crystals and molecules, whose runs had their own cutoff and k-meshes, with no correction. The electrons' responses are plain r²SCAN's. The spectrum is of independent electrons on a finer mesh, with the empty bands raised by HSE06's shift. Tauc's line is fitted where α is 30,000 to 200,000 per cm, and no gap is given where it ends well below the cells' lowest transitions. The index is at 633 nm, from ε∞ in a finite field, with that spectrum's dispersion.", "check_against_measurements": {"summary": "Against measurements on dense films and bulk glasses of oxides and oxynitrides, this method's mean error, and its root-mean-square error in a change, were: density 1% low and 5% (45 cases); Young's modulus 18% low and 21% (29 cases); index 1% high and 3% (34 cases); dielectric constant κ 3% low and 37% (76 cases); Tauc gap 13% low and 23% (31 cases, and 1 with no value). Over amorphous materials of all sorts, they were 1% high and 2% for 50 bond lengths, and 1% high and 13% for 53 coordination numbers. No formation energy or thermal conductivity was compared.", "properties": {"density": {"bar": "met", "least_change_taken_as_resolved": "12%"}, "Young's modulus": {"bar": "missed, with an error in a change of 21% (23% among films), against a bar of 11% and 64% for predicting no change", "least_change_taken_as_resolved": "26%"}, "refractive index": {"bar": "missed, with an error in a change of 4.1% among films, against a bar of 3.5% and 19% for predicting no change", "least_change_taken_as_resolved": "7%"}, "dielectric constant κ": {"bar": "missed, with an error in a change of 37% (45% among films), against a bar of 15% and 90% for predicting no change", "least_change_taken_as_resolved": "57%"}, "Tauc gap": {"bar": "missed, with an error in a change of 23%, against a bar of 9% and 39% for predicting no change", "least_change_taken_as_resolved": "26%"}, "mean bond length": {"bar": "missed, with an error in a change of 2.7% among films, against a bar of 2% and 22% for predicting no change", "least_change_taken_as_resolved": "4%"}, "mean coordination number": {"bar": "missed, with an error in a change of 13% (15% among films), against a bar of 10% and 69% for predicting no change", "least_change_taken_as_resolved": "17%"}}}, "atoms_in_the_cell": {"Al": 4, "Hf": 30, "O": 66}, "density_g_per_cm3": 9.337, "youngs_modulus_gpa": 172.179, "mean_coordination": 6.441, "mean_bond_length_angstrom": 2.096, "formation_energy_ev_per_atom": -3.694, "bulk_modulus_gpa": 145.508, "shear_modulus_gpa": 66.081, "failures": [], "structure_from_the_learned_potential": {"cubic_cell_side_angstrom": 10.529, "positions_angstrom": {"Al": [[4.933, 2.934, 5.54], [9.38, 6.906, 5.917], [1.183, 6.939, 7.492], [4.824, 9.763, 3.02]], "Hf": [[1.679, 4.387, 9.896], [6.134, 6.343, 4.862], [2.834, 0.923, 4.641], [2.5, 9.287, 8.525], [5.38, 9.707, 10.084], [4.669, 4.837, 0.468], [2.567, 7.976, 4.801], [9.511, 4.321, 7.968], [10.042, 8.303, 10.452], [8.562, 4.889, 0.406], [3.914, 1.873, 8.529], [1.598, 3.576, 6.111], [0.241, 2.994, 2.538], [7.378, 1.976, 7.971], [0.334, 1.149, 8.189], [8.315, 9.592, 7.971], [0.386, 10.23, 2.487], [5.433, 9.936, 6.341], [6.534, 7.226, 1.488], [8.354, 4.129, 4.982], [3.039, 5.004, 3.817], [6.886, 2.735, 2.671], [7.91, 9.632, 3.191], [3.436, 2.121, 1.44], [2.675, 7.626, 1.209], [8.566, 1.006, 0.396], [3.901, 5.614, 7.243], [10.378, 9.782, 5.592], [6.709, 6.757, 8.336], [10.292, 6.558, 2.74]], "O": [[0.643, 7.728, 5.748], [4.477, 1.328, 6.251], [1.476, 3.029, 0.896], [3.577, 8.621, 10.179], [4.181, 6.732, 4.351], [1.732, 1.399, 2.907], [10.26, 4.832, 9.81], [2.839, 7.75, 7.075], [7.085, 7.643, 3.427], [7.896, 5.168, 8.978], [3.483, 4.136, 2.131], [10.119, 6.147, 7.35], [7.834, 3.511, 6.868], [9.36, 0.194, 4.051], [6.287, 7.816, 10.088], [1.446, 9.8, 4.279], [6.919, 4.898, 3.671], [9.413, 0.564, 6.921], [2.063, 5.545, 8.22], [8.107, 2.981, 0.899], [3.377, 8.744, 2.827], [2.802, 5.78, 0.217], [9.857, 8.459, 3.303], [10.172, 1.295, 1.514], [7.362, 0.844, 2.156], [9.98, 4.734, 1.902], [4.215, 0.896, 3.007], [5.845, 9.278, 1.616], [1.815, 6.665, 3.219], [6.495, 8.791, 7.746], [8.667, 7.898, 8.969], [9.453, 5.874, 4.459], [6.617, 5.29, 0.846], [2.154, 0.78, 9.003], [3.361, 3.022, 4.667], [1.082, 9.932, 7.208], [8.82, 8.619, 6.166], [4.611, 6.624, 1.603], [1.217, 4.003, 3.966], [3.437, 3.459, 7.286], [3.497, 3.286, 10.012], [7.009, 0.492, 6.767], [8.684, 6.887, 1.133], [10.131, 3.845, 6.062], [8.921, 9.593, 1.277], [0.987, 7.986, 8.985], [8.904, 2.932, 3.53], [5.369, 2.976, 1.397], [2.368, 5.497, 5.734], [9.092, 2.264, 9.052], [6.395, 2.572, 4.606], [7.179, 0.229, 9.507], [5.108, 4.685, 5.734], [4.404, 10.221, 8.215], [5.066, 5.584, 8.951], [1.404, 1.574, 5.947], [9.824, 10.317, 9.462], [4.298, 0.824, 0.094], [6.111, 9.812, 4.334], [3.686, 9.634, 5.283], [1.237, 9.349, 0.971], [5.355, 6.977, 6.73], [0.87, 3.164, 8.162], [5.737, 2.548, 8.721], [7.701, 6.155, 6.239], [0.688, 6.998, 0.953]]}}, "structure_relaxed_by_dft": {"cubic_cell_side_angstrom": 10.505, "positions_angstrom": {"Al": [[4.886, 2.99, 5.66], [9.351, 6.914, 5.913], [1.168, 6.926, 7.478], [4.831, 9.731, 2.977]], "Hf": [[1.676, 4.356, 9.84], [6.143, 6.381, 4.852], [2.875, 0.93, 4.635], [2.463, 9.276, 8.558], [5.419, 9.608, 9.976], [4.651, 4.798, 0.432], [2.563, 7.937, 4.773], [9.493, 4.324, 7.952], [9.999, 8.265, 10.449], [8.537, 4.866, 0.415], [3.928, 1.831, 8.478], [1.615, 3.607, 6.076], [0.244, 2.972, 2.522], [7.411, 1.919, 7.901], [0.322, 1.165, 8.233], [8.304, 9.567, 7.993], [0.413, 10.2, 2.487], [5.396, 9.787, 6.348], [6.496, 7.161, 1.524], [8.316, 4.106, 4.978], [3.052, 4.99, 3.728], [6.824, 2.719, 2.712], [7.908, 9.608, 3.2], [3.42, 2.068, 1.376], [2.663, 7.584, 1.197], [8.515, 1.021, 0.434], [3.904, 5.706, 7.182], [10.365, 9.806, 5.597], [6.72, 6.737, 8.316], [10.252, 6.532, 2.748]], "O": [[0.632, 7.735, 5.749], [4.45, 1.285, 6.213], [1.436, 2.986, 0.838], [3.591, 8.582, 10.16], [4.193, 6.708, 4.321], [1.749, 1.396, 2.883], [10.244, 4.834, 9.797], [2.824, 7.732, 7.089], [7.112, 7.631, 3.433], [7.881, 5.158, 8.97], [3.393, 4.079, 2.041], [10.081, 6.152, 7.341], [7.844, 3.514, 6.876], [9.366, 0.217, 4.042], [6.29, 7.714, 10.117], [1.45, 9.788, 4.281], [6.886, 4.915, 3.637], [9.358, 0.62, 6.95], [2.045, 5.478, 8.11], [8.057, 2.972, 0.943], [3.372, 8.72, 2.81], [2.798, 5.78, 0.138], [9.856, 8.447, 3.313], [10.147, 1.276, 1.516], [7.321, 0.836, 2.19], [9.96, 4.713, 1.902], [4.227, 0.891, 2.968], [5.849, 9.223, 1.587], [1.812, 6.655, 3.183], [6.42, 8.828, 7.97], [8.634, 7.851, 8.957], [9.396, 5.872, 4.464], [6.587, 5.25, 0.823], [2.142, 0.79, 9.033], [3.398, 3.066, 4.64], [1.047, 9.939, 7.237], [8.785, 8.626, 6.174], [4.565, 6.537, 1.643], [1.222, 4.006, 3.941], [3.502, 3.455, 7.195], [3.497, 3.261, 9.943], [6.968, 0.395, 6.75], [8.657, 6.853, 1.161], [10.112, 3.859, 6.038], [8.895, 9.566, 1.296], [0.966, 7.946, 8.976], [8.867, 2.921, 3.52], [5.332, 2.971, 1.394], [2.393, 5.525, 5.652], [9.081, 2.279, 9.067], [6.372, 2.638, 4.678], [7.185, 0.265, 9.496], [5.182, 4.751, 5.817], [4.336, 10.174, 8.166], [5.058, 5.603, 8.874], [1.412, 1.594, 5.891], [9.787, 10.271, 9.463], [4.356, 0.811, 0.021], [6.074, 9.75, 4.324], [3.659, 9.59, 5.277], [1.235, 9.315, 0.942], [5.349, 7.183, 6.651], [0.883, 3.16, 8.131], [5.745, 2.522, 8.591], [7.672, 6.178, 6.277], [0.676, 6.971, 0.96]]}}, "run_times": ["melt and quench on the learned potential PET-MAD-S 1.6, 3 runs (97 to 100 atoms): 3,828 to 5,581 s each on 4 vCPUs (AMD EPYC, Intel Xeon).", "r²SCAN+rVV10 relaxation in VASP, 6 runs (97 to 102 atoms): 301 to 987 s each on 16 vCPUs (AMD EPYC, Intel Xeon).", "r²SCAN response to a field in VASP, 4 runs (97 to 102 atoms): 856 to 1,935 s each on 16 vCPUs (AMD EPYC, Intel Xeon).", "r²SCAN+rVV10 force constants in VASP, 4 runs (97 to 102 atoms): 521 to 941 s each on 16 vCPUs (AMD EPYC, Intel Xeon).", "r²SCAN+rVV10 elastic constants in VASP, 6 runs (97 to 102 atoms): 749 to 2,275 s each on 16 vCPUs (AMD EPYC, Intel Xeon).", "HSE06 levels in VASP, 4 runs (97 to 102 atoms): 165 to 264 s each on 16 vCPUs (AMD EPYC, Intel Xeon).", "r²SCAN optical spectrum in VASP, 4 runs (97 to 102 atoms): 499 to 755 s each on 16 vCPUs (AMD EPYC, Intel Xeon).", "melt and quench on the learned potential PET-MAD-S 1.6 (with VASP's single points, to correct its pressure), 3 runs (97 to 102 atoms): 5,303 to 9,723 s each on 4 vCPUs (AMD EPYC, Intel Xeon)."]}